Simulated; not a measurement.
{"formula": "NbNi3Pd2", "space_group": "Cmmm", "property": "plasma frequency and Fermi velocity", "method": {"name": "r²SCAN", "program": "The DFT code and BoltzTraP2 26.3.1", "known_error": "In our tests on 28 metals, its plasma frequencies missed the measured ones by 13% in the median and were mostly too high, most of all in the magnets Fe and FeSn, at 1.7 and 2.6 times the measured."}, "notes": ["BoltzTraP2 interpolated the bands from 1074 irreducible k-points. The sums over the Fermi surface are at 300 K, without spin–orbit coupling. The plasma frequency is Drude's, unscreened. All electrons are taken to have one mean free path λ, which isn't calculated. Correlations that make electrons heavier are left out."], "values": {"plasma_frequency_eV": 3.61, "rms_fermi_velocity_1e5_m_per_s": 3.36, "resistivity_times_mean_free_path_1e-16_ohm_m2": 14.4, "lowest_plasma_frequency_eV": 2.91, "highest_plasma_frequency_eV": 4.14, "resistivity_times_mean_free_path_along_best_axis_1e-16_ohm_m2": 11.6, "resistivity_times_mean_free_path_along_worst_axis_1e-16_ohm_m2": 19.8}, "structure": {"cell": {"a": 3.806, "b": 11.273, "c": 3.65}, "sites": [["Nb", "2a", 0, 0, 0], ["Ni", "2c", 0.5, 0, 0.5], ["Ni", "4j", 0, 0.1633, 0.5], ["Pd", "4i", 0, 0.3365, 0]], "relaxed_in": "r²SCAN", "starting_structure": "a calculated one from the Alexandria database"}, "ground_state": {"method": "r²SCAN", "program": "dft", "energy_above_hull_meV_per_atom": 111, "magnetic_order": "none"}, "notes_on_the_results": {"notes": ["The plasma frequency is 4.14 eV along c, 3.69 along a and 2.91 along b, with a root mean square of 3.61. On their own k-mesh, these sums have 0.58 states per eV and atom at the Fermi level.", "The resistivity times λ is 11.6 × 10⁻¹⁶ Ω m² along c, 14.0 along a and 19.8 along b, with a harmonic mean of 14.4."]}, "run_times": {"this_property": ["r²SCAN single point with band energies, 4 runs (6 atoms, 560 k-points): from 28 s (bands at 399 k-points) to 54 s (bands at 320 k-points) on 4 vCPUs (Intel Xeon), summing to 2.5 min.", "r²SCAN single point with band energies (6 atoms, 560 k-points, bands at 1,074 k-points): 16 s on 16 vCPUs (Intel Xeon).", "BoltzTraP2, band interpolation and Boltzmann transport, 3 runs (6 atoms, 6 bands): from 5 s (165 irreducible k-points) to 10 s (1,074 irreducible k-points) on 4 vCPUs (AMD EPYC), summing to 22 s.", "Together these used 16 vCPU-minutes."]}}